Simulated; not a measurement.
{"defect": "interstitial O", "place": "1.0 Å into the Si₀.₅Ge₀.₅ from interface 2, strained Si₀.₅Ge₀.₅(001) under SiO₂", "stack": "SiO₂ on strained Si₀.₅Ge₀.₅(001)", "series": ["interstitial O in a stack of SiO₂ on strained Si₀.₅Ge₀.₅(001), by its depth at interface 2, strained Si₀.₅Ge₀.₅(001) under SiO₂"], "model": "The clean cell has 208 atoms and is 10.9 × 10.9 Å in the plane. It repeats 18 Å of Si₀.₅Ge₀.₅ and 12 Å of amorphous SiO₂, with no vacuum. In the plane the Si₀.₅Ge₀.₅ has r²SCAN's lattice constant of Si (a = 5.444 Å). The alloy is ordered, but its atoms that bond to the film's anions are all Si, and so are those that bear H. Its band edges are those of a 16-atom cell, which in r²SCAN lay within 0.06 eV (about 10% of the gap) of the mean of six random 64-atom ones. The film is one small, fully bonded network of about 2.2 g/cm³, which stands in for the glass. The channel's atoms with one, two and three bonds to O number 2, 5 and 2 at interface 1, and 2, 5 and 0 at interface 2. The cell has the bonds of a model of SiO₂ on Si(001). That is one of 48 networks that were annealed by switching bonds under a model of springs, with six H atoms on chosen sorts of site. The learned potential PET-MAD relaxed the lowest, and r²SCAN chose among eight for a low energy, a clean gap, a small field in the channel and a usual density. The cell was aged until 47 anneals and pushes with PET-MAD proposed nothing that r²SCAN put 0.01 eV lower. r²SCAN then relaxed its atoms and its period. A real interface has many local structures, and this is only one. The disorder of so small a cell leaves a built-in field of about 0.5 V/nm in the film, in HSE06, which shifts its levels with depth.", "method": "Plane-wave PAW DFT in our DFT code, with waves that fade out about a cutoff of 510 eV and end at 561, the one k-point (¼, ¼, ¼) and 0.01 eV of Gaussian smearing. The meta-GGA r²SCAN and the screened hybrid HSE06 each relaxed all the atoms, at a fixed lattice. The learned potential PET-MAD, which knows no charge, relaxed 74 starts near this site and proposed 30 forms. Rough neutral single points, and then the relaxed states' orbitals, suggested which charges could be stable with the Fermi level between about -0.2 and 1.2 eV on HSE06's scale below. No charge past ±4 was tried, nor past ±2 in a cell that differs from the clean one only by an O atom or an added H. r²SCAN relaxed the likeliest forms, and some that were built by rule, with the charge +1, 0 or −2. In each charge that it held, it also relaxed any new form among the lowest two that another learned potential found from those forms and 32 or more distortions. That search had two rounds, whose starts and forms are counted together, repeats included. The second had more and other distortions, and handed up to twice as many forms to r²SCAN. HSE06 relaxed the lowest of them and further starts, with the charge +1 or 0. Each charge's lowest state was then solved again, in every functional, with a free spin and a search for lower electronic states. A charge counts only if it stays at the defect. Its periodic images are removed by this study's own solution of Komsa and Pasquarello's model, with a Gaussian charge and a fitted dipole between layers of calculated permittivity, lined up at the far atoms. As a check, HSE06 relaxed each state again in a cell of twice the area, without that search. A layer's band edges are calculated apart, in the same functional on a k-mesh, and lined up by the potential at its inner atoms. They are the bulk material's, and lack a thin layer's confinement, though a monolayer's are those of the lone sheet. A crystal's have r²SCAN's shift from spin–orbit coupling, which nothing else has, and a glass's lie in the tails of its bands. No energy has vibrations or temperature.", "known_errors": "Against 10 measured levels of dangling bonds at Si and SiC under SiO₂, HSE06 was 0.58 eV off on average (28% of the gap). That failed our check, as it did no better between like cases than predicting no change. On Si its +1/0 levels were on average 0.31 eV too low (28%), and its 0/−1 levels 0.13 eV too high (12%). On SiC those of a C adatom over a second-layer C, which may not be the measured centre, were 2.01 eV too high (62%). Against 46 measured levels of main-group defects in bulk crystals, placed in the middle of such stacks' channels, HSE06 gave a value for 43, and was 0.13 eV off on average (7% of the gap). That missed our marks, but beat predicting no change between like cases. Against 24 measured levels of transition metals placed likewise, HSE06 was 0.18 eV off on average (13% of the gap). That passed our check. Against 9 measured levels in insulators, which are less surely assigned, HSE06 gave a value for 7, and was 0.54 eV off on average (8% of the insulator's calculated gap), mostly too low. That missed our marks, but beat predicting no change between like cases. Against 36 measured valence offsets at insulators, HSE06 was 0.73 eV off on average (36% of their size), mostly too low. That missed our marks, but beat predicting no change between like cases. HSE06's isotropic hyperfine couplings were a median of 22% from 9 measured ones. That missed our marks, but beat predicting no change between like cases. This stack's HSE06 barrier for electrons from Si₀.₅Ge₀.₅ into amorphous SiO₂, as a mean over its interfaces, is 0.70 eV (23%) under one laboratory's measurement. A 4×4 k-mesh moved r²SCAN's formation energies of seven defects by up to 0.03 eV (about 1%) in a stack on Si that is 12 Å wide, and a Si vacancy's by 0.18 eV (about 5%) in one of 11 Å. The search for forms had one round unless the method says two, and it can miss a lower one, above all in a glass. After one round, a harder search put some charge over 0.1 eV lower in r²SCAN in 18 of 70 random defects, by 0.55 eV on average (19% of those formation energies) and up to 1.3. After two, a third round did so in 8 of 50 others, by 0.47 eV on average (23% of those formation energies) and up to 1.0. A state with fewer than two unpaired electrons had our DFT code's light search for lower electronic states, and its standard one lowered none of 180 such states. In 139 defects, VASP's r²SCAN levels on the same structures differed by 0.02 eV on average (0.8% of the first layer's HSE06 gap).", "notes": ["A cell of twice the area moves HSE06's energy of charge 0 by +0.17 eV, so the values aren't converged to better than that.", "None of the other charges that were tried gave HSE06 a deep level in that range. This cell can't show a shallow level."], "conventions": "Edges, levels and orbitals count from each functional's own valence edge of Si₀.₅Ge₀.₅, where that layer comes nearest to the defect. A formation energy has the Fermi level there, and exchanges atoms with O₂ molecules. Atoms keep their numbers in the clean stack. The near atoms' places count from the defect's centre, with z across the layers. Each is at its periodic image nearest that, so a bond may cross the cell's edge. An IAO charge is an atom's charge in our DFT code's intrinsic atomic orbitals.", "band_edges_eV": {"HSE06": {"Si₀.₅Ge₀.₅": {"valence": 0.0, "conduction": 0.74}, "amorphous SiO₂": {"valence": -4.68, "conduction": 2.79}}, "HISS": {"Si₀.₅Ge₀.₅": {"valence": 0.0, "conduction": 0.98}, "amorphous SiO₂": {"valence": -5.21, "conduction": 3.33}}, "TASK": {"Si₀.₅Ge₀.₅": {"valence": 0.0, "conduction": 0.72}, "amorphous SiO₂": {"valence": -4.43, "conduction": 4.07}}, "r²SCAN": {"Si₀.₅Ge₀.₅": {"valence": 0.0, "conduction": 0.42}, "amorphous SiO₂": {"valence": -4.05, "conduction": 2.32}}, "G₀W₀ from HSE06, in the bulk crystal, on HSE06's scale, with no like correction to the defect's levels": {"known_error": "G₀W₀'s edges aren't shown to be better than the hybrids'. It has no vertex terms or vibrations, its gap of Si is 1.41 eV, or 26% over the 1.12 measured at room temperature, and a start from r²SCAN made seven crystals' gaps 6 to 15% narrower.", "Si₀.₅Ge₀.₅": {"valence": -0.55, "conduction": 0.43}}}, "lowest held charges as the Fermi level rises through the gap of Si₀.₅Ge₀.₅": {"HSE06": ["0"], "HISS": ["0"], "TASK": ["0"], "r²SCAN": ["0"]}, "charge_states": [{"charge": "0", "formation_energy_eV": {"HSE06": -3.74, "HISS": -4.05, "r²SCAN": -3.94}, "in_HSE06": {"net_spin_moment_mu_B": 0, "atoms": [{"atom": "O209", "bonds_angstrom": {"Si4": 1.599, "Si10": 1.631}, "bond_angles_degrees": [152.6], "iao_charge": -0.92}, {"atom": "Si4", "bonds_angstrom": {"O209": 1.599, "O161": 1.627, "O205": 1.636, "Ge15": 2.372}, "bond_angles_degrees": [102.7, 105.4, 110.3, 110.6, 112.1, 115.2], "iao_charge": 1.49, "iao_charge_in_the_clean_stack": 1.1}, {"atom": "Si10", "bonds_angstrom": {"O209": 1.631, "Si1": 2.317, "Si19": 2.351, "Ge18": 2.368}, "bond_angles_degrees": [100.0, 106.1, 110.4, 110.4, 110.7, 118.4], "iao_charge": 0.54, "iao_charge_in_the_clean_stack": -0.12}], "new_bonds_angstrom": {"Si4–O209": 1.6, "Si10–O209": 1.63}, "broken_bonds_angstrom": {"Si4–Si10": 3.14}, "largest_move_of_a_host_atom_angstrom": {"within 5 Å": 0.63, "beyond": 0.19}, "included_correction_for_periodic_images_eV": 0.0, "near_atoms_angstrom": {"O209": [0.0, 0.0, 0.0], "Si4": [0.59, -1.32, -0.68], "Si10": [-0.9, 0.77, 1.12], "O161": [1.27, -0.75, -2.04], "O205": [-0.61, -2.39, -1.0], "Si1": [-2.35, 1.93, -0.27], "Ge15": [2.1, -2.23, 0.9], "Ge18": [0.62, 2.01, 2.44], "Si19": [-2.09, -0.77, 2.43], "O154": [-3.09, 0.81, -1.21], "Si120": [2.16, 0.48, -2.63], "H111": [-1.76, 2.91, -1.18], "O155": [3.09, 1.19, -1.52], "O187": [0.34, 3.43, -1.43], "Si3": [-1.84, -3.35, -0.46], "O202": [1.25, 1.68, -3.25], "Ge13": [2.15, 3.3, 1.05]}}, "change of HSE06's formation energy in a cell of twice the area, eV": 0.17, "higher_forms_without_the_electronic_search": {"r²SCAN": [{"eV_higher": 0.78, "net_spin_moment_mu_B": 0, "new_bonds_angstrom": {"Si19–O209": 1.63, "Si28–O209": 1.62}, "broken_bonds_angstrom": {"Si19–Si28": 3.18}}, {"eV_higher": 1.27, "net_spin_moment_mu_B": 0, "new_bonds_angstrom": {"Si10–O209": 1.64, "Si19–O209": 1.62}, "broken_bonds_angstrom": {"Si10–Si19": 3.16}}, {"eV_higher": 1.47, "net_spin_moment_mu_B": 0, "new_bonds_angstrom": {"Ge20–O209": 1.79, "Si28–O209": 1.62}, "broken_bonds_angstrom": {"Ge20–Si28": 3.26}}, {"eV_higher": 2.1, "net_spin_moment_mu_B": 0, "new_bonds_angstrom": {"Ge11–O209": 1.78, "Si19–O209": 1.63}, "broken_bonds_angstrom": {"Ge11–Si19": 3.16}}]}}], "to_add_to_HSE06's_formation_energies_eV": {"with O from amorphous SiO₂ that is in equilibrium with the element Si": 4.29}, "charges_tried_and_not_held": {"HSE06": {"+1": "a hole lay in the stack's own filled states, wholly or in part"}, "r²SCAN": {"+1": "a hole lay in the stack's own filled states, wholly or in part"}}, "agreement_of_the_functionals": {"formation_energies_of_one_sign": "1 of 1"}, "run_times": ["r²SCAN relaxation in our DFT code (208 atoms): 57 s on 16 vCPUs (AMD EPYC).", "search of the defect's forms with the learned potential PET-MAD, 2 runs (209 atoms): 272 to 374 s each on 16 vCPUs (AMD EPYC).", "r²SCAN single point with a search for lower states in our DFT code (208 atoms): 113 s on 16 vCPUs (AMD EPYC).", "r²SCAN rough single points on the proposed forms in our DFT code, 4 runs (209 atoms): 100 to 167 s each on 16 vCPUs (AMD EPYC 9755, Intel Xeon 6975P-C, Intel Xeon Platinum 8124M).", "r²SCAN relaxation in our DFT code, 14 runs (208 to 209 atoms): 11 to 19 s each on one H100.", "relaxations with a learned potential, and not DFT, 2 runs (209 atoms): 6 to 14 s each on one shared H100.", "r²SCAN single point with a search for lower states in our DFT code (209 atoms): 16 s on one H100.", "HSE06 relaxation in our DFT code (208 atoms): 292 s on 16 vCPUs (AMD EPYC).", "HSE06 single point with a search for lower states in our DFT code (208 atoms): 31 s on one H200.", "HSE06 relaxation in our DFT code, 3 runs (209 to 417 atoms): 16 to 48 s each on one H100.", "HSE06 single point with a search for lower states in our DFT code (209 atoms): 35 s on one H100.", "HISS single point with a search for lower states in our DFT code, 2 runs (208 to 209 atoms): 47 to 64 s each on one H100.", "TASK single point with a search for lower states in our DFT code (209 atoms): 13 s on one H100.", "TASK single point with a search for lower states in our DFT code (208 atoms): 99 s on 16 vCPUs (AMD EPYC).", "HSE06 relaxation in our DFT code (416 atoms): 37 s on one H200."]}